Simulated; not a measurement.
{"formula": "Sc6PdIn2", "space_group": "P-62m", "property": "electric field gradients and quadrupole couplings", "method": {"name": "r²SCAN", "program": "our DFT code", "known_error": "In our tests on 74 crystals, none a known magnet or with a U, 83 quadrupole couplings lay typically 10% from the measured ones, but small ones can be far off, and in four salts with nearly degenerate d orbitals Fe's Mössbauer splittings were mostly 1.6 to 3 times too large."}, "notes": ["The gradients are for atoms at rest. Vzz is the tensor's principal value of largest size. A coupling is the size of eQVzz/h, for the isotope's tabulated quadrupole moment Q (Stone, IAEA, INDC(NDS)-0833, 2021). A site's number counts its element's sites in the structure's order.", "Spin–orbit coupling is left out, which can move the gradients at and beside In. In our tests it moved some heavy elements' by next to nothing, and Bi's in Bi₂Se₃ by over half.", "The gradient at Pd is what is left of large parts that cancel. In our repeats of gradients over 0.3 × 10²¹ V/m² that passed our other checks, our DFT code's and VASP's sizes differed by over a quarter at 3 of 36 sites of Pd and 12 of 55 of Pt.", "The gradients are those of the magnetic state, whose order, uneven filling of the orbitals or slight distortion can give a site a gradient or an asymmetry that the structure's symmetry forbids. Where it makes a site's atoms differ, the largest is given. An NQR line leaves out the hyperfine field of that order, which would split it.", "The remaining notes are on the crystal's structure and ground state.", "r²SCAN can give a metal moments that are too large, or that the real one lacks, and can choose the wrong order."], "caution": "Some of these results are doubtful; see the notes after them.", "values": {"sites": {"Sc1": {"Vzz_1e21_V_per_m2": -1.91, "asymmetry": 0.59, "isotope": "45Sc", "quadrupole_coupling_size_MHz": 10.2, "highest_NQR_line_MHz": 2.1}, "Sc2": {"Vzz_1e21_V_per_m2": 1.02, "asymmetry": 0.66, "isotope": "45Sc", "quadrupole_coupling_size_MHz": 5.41, "highest_NQR_line_MHz": 1.1}, "Pd": {"Vzz_1e21_V_per_m2": 17.1, "asymmetry": 0.0, "isotope": "105Pd", "quadrupole_coupling_size_MHz": 273, "highest_NQR_line_MHz": 82.0}, "In": {"Vzz_1e21_V_per_m2": 18.7, "asymmetry": 0.0, "Vzz_axis": "along c", "isotope": "115In", "quadrupole_coupling_size_MHz": 349, "highest_NQR_line_MHz": 58.1}}}, "structure": {"cell": {"a": 8.201, "c": 3.52}, "sites": [["Sc", "3f", 0.3934, 0, 0], ["Sc", "3g", 0.7492, 0, 0.5], ["Pd", "1a", 0, 0, 0], ["In", "2d", "1/3", "2/3", 0.5]], "relaxed_in": "r²SCAN", "starting_structure": "a calculated one from the Alexandria database"}, "ground_state": {"method": "r²SCAN", "program": "our DFT code", "energy_above_hull_meV_per_atom": 20, "magnetic_order": "ferromagnetic"}, "notes_on_the_results": {"notes": ["By Löwdin's projections, In's p orbital along the axis of Vzz holds 0.77 electrons, and the two across it 1.10 each on average. These counts move charge from anions to cations, so they compare only between sites with like neighbours, and to about 0.03 electron. In our tests such counts followed large changes of a gradient, but not always those of about 10%.", "At Sc1, Sc2 and Pd, a coarser mesh of k-points may change the gradient by up to a quarter, or by 0.04 × 10²¹ V/m² where it is small."]}, "run_times": {"this_property": ["Our DFT code, r²SCAN single point with electric field gradients, 2 runs (9 atoms, spin-polarised): 56 s (1,152 k-points) and 92 s (2,300 k-points) on 16 vCPUs (AMD EPYC).", "Our DFT code, r²SCAN single point (9 atoms, 504 k-points, spin-polarised): 1.8 min on 4 vCPUs (AMD EPYC).", "Together these used 47 vCPU-minutes."]}}